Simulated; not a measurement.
{"formula": "CaCrRhP2", "space_group": "I-4m2", "property": "orbital make-up of the electronic states", "method": {"name": "r²SCAN, with Löwdin's projections of the states", "program": "our DFT code", "known_error": "In our tests on 61 crystals, our DFT code and VASP agreed within 0.05 eV on a centre and 1 point on a share nine times in ten, but another choice of orbitals often changes a share by 10 to 60% of itself, and typically moves a centre by 0.1 eV, or by 0.3 for an early metal's d and 0.7 for a metal's p."}, "notes": ["Our DFT code projects the states on free atoms' orbitals, made orthogonal by Löwdin's method, and our own script averages over energy, so counts and shares are approximate.", "A shell's centre is the mean energy of the middle 80% of its filled states, over all its element's atoms, and its marks are the means around their 10% and 90% points. Its count includes its share of the bonds, so a formally empty shell has one too.", "Energies are from the Fermi level, and states are counted down to −12 eV, or −17 for Cr 3d and P 3p. A shell may have gaps between its marks, so its centre is a mean and needn't be a level. Weight in a distant band can pull a mark far out, and the centre too.", "Densities of states are of both spins, and are converged to about 5%, except beside narrow peaks and in dips. Those at the Fermi level are averaged over about 0.1 eV, so beside a steep edge they take in its tail.", "The rest of the states lies in shells that aren't named, such as most elements' outer s, or in no orbital, as between the atoms. Most metals' empty p shells aren't projected on, so their neighbours' counts and shares take in part of that weight.", "The empty d shell of Ca is projected on for the shares, and not for the counts.", "The d shell of Ca is wide enough to take in part of the neighbours' states, so its weight at the Fermi level can be too high.", "The remaining notes are on the crystal's structure and ground state.", "r²SCAN puts the magnetic metals Cr, Fe and Co too low in energy beside many of their compounds, so one that has been made can seem unstable, most of all where that element is among its competing phases.", "r²SCAN can give a metal moments that are too large, or that the real one lacks, and can choose the wrong order."], "caution": "The crystal's structure or ground state is in some doubt; see the notes after the results.", "values": {"filled_shells": {"Cr 3d": {"electrons_per_atom": 5.2, "centre_eV": -2.28, "lower_mark_eV": -5.3, "upper_mark_eV": -0.6}, "Rh 4d": {"electrons_per_atom": 8.4, "centre_eV": -3.37, "lower_mark_eV": -5.8, "upper_mark_eV": -1.2}, "P 3p": {"electrons_per_atom": 3.8, "centre_eV": -4.79, "lower_mark_eV": -7.0, "upper_mark_eV": -1.7}}, "states_at_the_fermi_level_per_eV_per_atom": 0.4, "mean_states_per_eV_per_atom_in_ranges_from_the_fermi_level": {"−1.5 to 0 eV": 0.53, "−0.3 to 0 eV": 0.35, "0 to 0.3 eV": 0.36, "0 to 1.5 eV": 0.5}, "shares_at_the_fermi_level_percent": {"Cr 3d": 38, "Rh 4d": 24, "P 3p": 20, "Ca 3d": 8, "the rest": 10}, "states_at_the_fermi_level_per_eV_per_atom_of_its_element": {"Ca 3d": 0.15, "Cr 3d": 0.77, "Rh 4d": 0.49, "P 3p": 0.2}}, "structure": {"cell": {"a": 4.008, "c": 9.901}, "sites": [["Ca", "2a", 0, 0, 0], ["Cr", "2c", 0, 0.5, 0.25], ["Rh", "2d", 0, 0.5, 0.75], ["P", "4e", 0, 0, 0.3795]], "relaxed_in": "r²SCAN", "starting_structure": "a calculated one from the Alexandria database"}, "ground_state": {"method": "r²SCAN", "program": "our DFT code", "energy_above_hull_meV_per_atom": 2, "magnetic_order": "antiferromagnetic"}, "notes_on_the_results": {"notes": ["Within 1.5 eV of the Fermi level the density of states, per eV and atom and averaged over about 0.1 eV, is highest (0.72) at −1.05 eV. Within 1.5 eV of the Fermi level it is lowest (0.28) at +0.40 eV.", "The remaining notes are on the crystal's structure and ground state.", "A non-collinear magnetic order, of which none was calculated, is likely to be lower.", "In its magnetic order, a distortion strains the crystal by up to 0.3%, which is averaged out in the structure that is given."]}, "run_times": {"this_property": ["Our DFT code, r²SCAN single point with density of states, 2 runs (10 atoms, 500 k-points, 2,916-point k-mesh for the density of states, spin-polarised): 85 to 93 s each on 16 vCPUs (AMD EPYC).", "Of these, the runs added for the analysis of the shells (methods run: r²SCAN) used 23 vCPU-minutes.", "Of these, the runs added for the analysis of the Fermi level (methods run: r²SCAN) used 25 vCPU-minutes.", "A calculation may also rest on runs that weren't added for it."]}}